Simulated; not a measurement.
{"formula": "Rb3Ta2AsS11", "space_group": "Cc", "property": "the gap in a hybrid whose share of exact exchange follows the crystal's screening", "method": {"name": "a dielectric-dependent hybrid, starting from the crystal as relaxed in r²SCAN+rVV10", "program": "dft", "run_in": "DD-r²SCANH with spin–orbit coupling", "in_general": "DD-r²SCANH is r²SCAN with a share 1/ε∞ of exact exchange at every range. Elements beyond Ni bring spin–orbit coupling, except beside some lanthanides. Zero-point motion, narrowing wide gaps by up to 1 eV, is omitted. Allowing for both, over 39 solids (Riemelmoser et al., 2026, Nat. Commun. 17, 8323) its mean error was 0.1 eV for gaps under 4.5 eV and 0.4 above. HSE06 rivals it only below 2 eV. The DFT code gives the permittivity and the levels, and our own scripts find the band edges among them.", "caveats": ["This hybrid has no fitted number, but its authors chose r²SCAN as its base by agreement with measured band gaps, and this crystal may have been among those compared."]}, "values": {"band_gap_by_DD-r²SCANH_in_eV": 3.34, "excess_of_the_least_direct_gap_over_the_band_gap_by_DD-r²SCANH_in_eV": 0.08, "electronic_permittivity_by_r²SCAN": 4.89}, "structure": {"cell": {"a": 14.492, "b": 12.793, "c": 9.602, "beta": 99.45}, "sites": [["Rb", "4a", 0, 0.0655, 0], ["Rb", "4a", 0.1175, 0.4188, 0.7573], ["Rb", "4a", 0.2478, 0.0782, 0.6701], ["Ta", "4a", 0.1998, 0.2303, 0.2773], ["Ta", "4a", 0.3851, 0.2928, 0.091], ["As", "4a", 0.4656, 0.1568, 0.8296], ["S", "4a", 0.0317, 0.1672, 0.681], ["S", "4a", 0.0959, 0.3047, 0.074], ["S", "4a", 0.1177, 0.3424, 0.4293], ["S", "4a", 0.1328, 0.0826, 0.3308], ["S", "4a", 0.202, 0.2085, 0.0217], ["S", "4a", 0.2986, 0.4566, 0.0359], ["S", "4a", 0.3052, 0.4057, 0.2415], ["S", "4a", 0.332, 0.2509, 0.473], ["S", "4a", 0.3658, 0.1673, 0.3024], ["S", "4a", 0.3997, 0.3151, 0.8379], ["S", "4a", 0.4012, 0.1032, 0.0196]], "relaxed_in": "r²SCAN+rVV10", "starting_structure": "a measured one from the Crystallography Open Database"}, "notes_on_the_results": {"notes": ["The DFT code calculated the crystal as relaxed in r²SCAN+rVV10, with no atom moved, in the dielectric-dependent hybrid DD-r²SCANH, which here is r²SCAN with 20.4% exact exchange at every range.", "That share is the inverse of the electronic permittivity, which by perturbation theory in r²SCAN is 4.89, the mean of the principal values 4.19, 4.34 and 6.15.", "Band gap in DD-r²SCANH, with spin–orbit coupling: 3.34 eV, indirect, from Γ to a point near k = (0.85, 0, −0.58). The least direct gap is 3.42 eV, at a point near k = (0.71, 0.02, 0.39). Without the coupling the band gap is 3.36 eV. The change that the coupling makes was found on a coarser k-mesh. Here k is in the reciprocal axes of the conventional cell."]}, "run_times": {"this_calculation": ["r²SCAN DFPT permittivity and Born charges with their ground state (34 atoms, 24 k-points, further k-points of its own for the field's response): 66 s on 16 vCPUs (AMD EPYC).", "r²SCAN-based global hybrid single point with band energies, 2 runs (34 atoms): 5.7 min (12 k-points, bands at 5 k-points) and 7.9 min (9 k-points, bands at 7 k-points) on 32 vCPUs (Intel Xeon).", "r²SCAN+SOC single point with band energies (34 atoms, 8 k-points, with a search for the band edges over many further k-points): 41 s on 16 vCPUs (AMD EPYC).", "r²SCAN-based global hybrid+SOC single point with band energies (34 atoms, 9 k-points, bands at 2 k-points): 2.0 h on 8 vCPUs (Intel Xeon).", "Together these used 23 vCPU-hours."]}}